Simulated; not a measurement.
{"fragment": "H2", "formula": "H2", "covered_by": "Cl*, 7 in the cell, or 6.9 a nm²", "face": "RhAl(110)", "about": "Part of a network of reactions for the thermal atomic layer deposition of RhAl on itself. The slab was cut from the crystal at rev-vdW-DF2's lattice (a = 2.990 Å), and is 6.4 Å thick, with its lowest 50% of atoms held and Al and Rh outermost. In rev-vdW-DF2 it had the lowest surface energy of 8 endings of 5 low-index faces that aren't polar, each in its smallest cell, at chemical potentials midway between those of the film's equilibria with its two neighbouring solids. In rev-vdW-DF2's tests of this slab with Cl, CO and an adatom, a finer k-mesh than the energies' moved an energy of adsorption by up to 0.04 eV (2.3%), a wider cell (where the site was the same) by 0.009 eV (0.5%), and more held layers by 0.06 eV (3.7%), where the percentages are of those energies' mean size.", "method": "Plane-wave PAW DFT in our DFT code. rev-vdW-DF2 made the structures and vibrations, from starts that learned potentials proposed, and r²SCAN+rVV10, optB88-vdW and RPBE are single points on those structures. optB88-vdW is close kin to rev-vdW-DF2, so their agreement shows little. RPBE has no dispersion, so it binds large fragments too weakly, to the slab and to each other. A star marks what is adsorbed. Energies are electronic, with no zero-point energy unless they say so. PET-MAD ran with D3 dispersion. The slab is Al32Rh32, with its lowest 32 atoms held, in a cell of 1.01 nm² by 25 Å, with a dipole correction. Its k-mesh is 2×2 shifted for structures and 3×3 for energies, which are extrapolated from a Gaussian smearing of 0.2 eV. Each energy had a search for lower electronic states. rev-vdW-DF2's also tested for a magnet, and the other methods have spin only where it found one. In a bond or a structure the slab's atoms are marked (s) and the layer's (l), and z is from the slab's highest atom under the layer alone. Atoms count as bonded within 1.22 times the sum of their covalent radii plus 0.1 Å, and hollows of different stacking aren't told apart. Wavenumbers are with the slab held still, so by the reduced mass the stretch of a bond to one of its atoms is too low, by up to about half where that atom is much the lighter. The layer is held still too, so the stretch of a heavy atom's bond to one of its light atoms can be several times too low. The layer's copies are spectators, and whatever the equation names is added to them. Every structure has that same count, which stay whole on the slab but are arranged anew, and its energy is taken against the layer alone, as its own search arranged it, which needn't be the lowest way. What is added can squeeze the spectators into the rest of a small cell, which can cost more than on a wide face at this coverage. Only a metal atom that is added, bare or in a complex, may bond to spectators, and not if one of its ligands is their like. Any other bond to one counts as another species, and so as another step. Whether such a layer would form, or last at a process's temperature, isn't tested here.", "the_layer_alone_in_rev-vdW-DF2": {"copies_by_their_bonds": {"Cl to 1 Al and 1 Rh": 4, "Cl to 2 Al and 1 Rh": 2, "Cl to 1 Al and 2 Rh": 1}}, "known_errors": ["Against 9 binding energies of H, O and small molecules on Ru, Rh and Ir, derived from measurements, the mean absolute error was 0.33 eV (29% of the mean size) in rev-vdW-DF2, 0.49 (43%) in r²SCAN+rVV10, 0.33 (29%) in optB88-vdW and 0.29 (25%) in RPBE. In rev-vdW-DF2, all of them were too strong. RPBE's error is mostly that of NH₃ and two alkanes, which it binds too weakly or not at all. In rev-vdW-DF2, 7 differences between them of over 0.2 eV (0.61 on average) were 25% off, and 100% had the right sign. So rev-vdW-DF2 missed our pass mark (0.2 eV and 25%, with differences under 50% off and 85% right in sign). Trends between faces are barely tested. No measured case had a halogen, a precursor or a large ligand, or was on Mo or a compound.", "That check is of clean faces. Among spectators only two values were checked, water's binding among O on Ru and CO's barrier to burning among O on Rh (with 0.44 of a layer, against the measured 0.5), and the mean absolute error was 0.18 eV (20% of the mean size) in rev-vdW-DF2, 0.33 (37%) in r²SCAN+rVV10, 0.18 (21%) in optB88-vdW and 0.27 (30%) in RPBE. These are too few for a pass.", "A lower arrangement may exist. A fragment that is no step's reactant has seldom had such a start.", "Of 161 random states and tops on covered faces, a search twice as long from another seed found one lower by over 0.1 eV for 29 (18%), by 1.12 eV at most, and only a higher one for 25. It found one for 1 of the 2 that had none.", "In 14 random cases with no spin in the narrower cells, VASP's r²SCAN+rVV10 gave the saddles' heights over their two ends within 0.008 eV of this program's on average (1.0% of their mean size), and 0.04 eV at worst."], "search": "The learned potential PET-MAD relaxed 56 starts, and then 32 changes to the lowest. The starts brought the free molecule down onto the layer or into a hole in it, or took its poses from the clean face, so a lower form may lie behind a barrier. Some were set aside, as it left the surface (5 starts). Another learned potential relaxed the lowest again. DFT relaxed 4 of the proposed structures.", "reaction": "H2(g) → H2*", "its_energy_eV": {"covered": {"rev-vdW-DF2": -0.33, "r²SCAN+rVV10": -0.37, "optB88-vdW": -0.27, "RPBE": -0.14, "range": "0.23 eV, 83% of their mean size (0.10 eV without RPBE)", "signs": "agree"}, "clean": {"rev-vdW-DF2": -0.52, "r²SCAN+rVV10": -0.71, "optB88-vdW": -0.41, "RPBE": -0.3}}, "rise_from_the_clean_face_eV": {"rev-vdW-DF2": 0.19, "r²SCAN+rVV10": 0.35, "optB88-vdW": 0.14, "RPBE": 0.16, "range": "0.21 eV, 100% of their mean size (0.21 eV without RPBE)", "signs": "agree"}, "in_rev-vdW-DF2": {"bonded": "H to 1 Rh (×2)", "bonded_on_the_clean_face": "H to 1 Rh (×2)", "bonds_to_the_slab_Å": {"H1–Rh(s)": [1.73], "H2–Rh(s)": [1.74]}, "own_bonds_Å": {"H1–H2": 0.9}, "bader_charge_e": 0.0, "bader_charges_e": {"H1": 0.01, "H2": -0.01}, "work_function_eV": {"the_layer_alone": 5.66, "with_it": 5.5}, "wavenumbers_cm-1": "308 443 449 873 1580 2537", "to_the_nearest_spectators_Å": ["H1–Cl(l) 2.73", "H1–Cl(l) 2.97", "H1–Cl(l) 3.37"], "structure_Å": "H1 0.00 0.00 1.45; H2 -0.70 0.56 1.48; Rh(s) -0.37 0.32 -0.21; Cl(l) 2.00 -1.82 1.83; Cl(l) 2.31 1.83 1.83; Cl(l) -1.33 -3.07 1.88"}, "doubts": ["Some of these results are doubtful; see the notes after them."], "notes_on_the_results": {"doubts": ["On PET-MAD 6 of 40 starts of H2* on the clean face broke up, so it may split as it lands. Its state is only the lowest that stayed whole."]}, "run_times": ["a search for a fragment's layers with the learned potential PET-MAD (80 atoms): 2,173 s on 16 vCPUs (AMD EPYC).", "anneals by molecular dynamics, and relaxations with a learned potential, and not DFT (71 atoms): 98 s on one shared H100.", "relaxations with a learned potential, and not DFT, 2 runs (71 to 73 atoms): 1 s each on one shared H100.", "rev-vdW-DF2 relaxation of a slab in our DFT code, 9 runs (71 to 73 atoms): 30 to 119 s each on 16 vCPUs (AMD EPYC, Intel Xeon).", "rev-vdW-DF2 single point on a slab in our DFT code, with a search for lower electronic states, 6 runs (71 to 73 atoms): 10 to 480 s each on 16 vCPUs (AMD EPYC, Intel Xeon).", "a search for a fragment's poses with the learned potential PET-MAD (66 atoms): 281 s on 16 vCPUs (Intel Xeon).", "a search for a fragment's poses among spectators with the learned potential PET-MAD (73 atoms): 337 s on 16 vCPUs (AMD EPYC).", "r²SCAN+rVV10 single point on a slab in our DFT code, with a search for lower electronic states, 4 runs (71 to 73 atoms): 79 to 157 s each on 16 vCPUs (AMD EPYC).", "optB88-vdW single point on a slab in our DFT code, with a search for lower electronic states, 4 runs (71 to 73 atoms): 26 to 46 s each on 16 vCPUs (AMD EPYC).", "RPBE single point on a slab in our DFT code, with a search for lower electronic states, 4 runs (71 to 73 atoms): 19 to 46 s each on 16 vCPUs (AMD EPYC, Intel Xeon).", "rev-vdW-DF2 force constants of an adsorbate by finite differences in our DFT code (73 atoms): 95 s on 16 vCPUs (AMD EPYC).", "rev-vdW-DF2 relaxation with a molecule's height held in our DFT code, with the learned potential PET-MAD choosing the steps, 2 runs (73 atoms): 131 to 285 s each on 16 vCPUs (Intel Xeon)."]}